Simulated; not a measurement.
{"formula": "Bi3ScO7", "space_group": "C222_1", "property": "electronic permittivity and Born charges", "method": {"name": "HSE06 perturbation theory, with the ions held, on the structure from r²SCAN", "program": "dft", "known_error": "In our tests of HSE06 on 19 crystals without moments, the electronic permittivity was typically 2% from the measured one, and at worst 35% too low."}, "notes": ["HSE06, or a U, can also open a gap in a crystal that is really a metal, and an insulator's response then doesn't apply to it.", "The structure's stability wasn't tested in HSE06.", "The remaining notes are on the crystal's structure and ground state.", "The ground state's two gaps alone don't show whether spin–orbit coupling has inverted the bands."], "caution": "Some of these results are doubtful; see the notes after them.", "values": {"electronic_permittivity": null, "refractive_index": null, "principal_refractive_indices": null, "birefringence": null, "reflectance_below_the_gap": null, "electronic_polarisability_Å3_per_formula_unit": null, "electronic_permittivity_tensor": null, "born_charges_e": null}, "structure": {"cell": {"a": 7.759, "b": 10.566, "c": 7.603}, "sites": [["Bi", "4a", 0.0443, 0, 0], ["Bi", "8c", 0.231, 0.2663, 0.7655], ["Sc", "4a", 0.5089, 0, 0], ["O", "4b", 0, 0.148, 0.25], ["O", "4b", 0, 0.5857, 0.25], ["O", "4b", 0, 0.8496, 0.25], ["O", "8c", 0.1937, 0.3584, 0.0417], ["O", "8c", 0.2146, 0.386, 0.445]], "relaxed_in": "r²SCAN", "starting_structure": "a calculated one from the Alexandria database"}, "ground_state": {"method": "r²SCAN", "program": "dft", "energy_above_hull_meV_per_atom": 91, "magnetic_order": "none"}, "notes_on_the_results": {"notes": ["The numbers that follow are only as calculated, and are too unsure to count as results. The response to a field didn't converge with the k-points of our usual mesh, and no finer one was run.", "Electronic permittivity ε∞, with the ions held: 66.39 along a, 6.63 along b and 9.13 along c, with a mean of 27.38. Well below the gap and above the vibrations, the mean gives a refractive index of 5.233, and the birefringence is 5.573.", "Born charges in e, as means over directions, with their range over an element's sites: Bi +5.41, Sc +2.89, O −9.15 to +7.47.", "The crystal has no gap in r²SCAN, and a separate run found one of 0.10 eV in HSE06. Band gap in HSE06, with spin–orbit coupling: 0.12 eV, against 0.10 eV without it. With it the least direct gap is 0.32 eV.", "Where the gap without exact exchange is narrow or closed, as it is here, HSE06's electronic permittivity can be far off.", "The remaining notes are on the crystal's structure and ground state.", "The ground state's bands, in r²SCAN, touch or overlap only slightly, and that functional can close a real gap."]}, "run_times": {"this_property": ["HSE06 single point (22 atoms, 36 k-points): 48 s on 16 vCPUs (AMD EPYC).", "HSE06 DFPT permittivity and Born charges with their ground state (22 atoms, 36 k-points): 24 min on 32 vCPUs (AMD EPYC).", "Together these used 13 vCPU-hours."]}}